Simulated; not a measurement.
{"formula": "BaMg2Ga2N4", "space_group": "Cm", "property": "lattice thermal conductivity", "of": {"temperature_K": 300}, "method": {"name": "the phonons' Boltzmann equation with three-phonon, four-phonon and isotope scattering, and wave-like tunnelling between branches, on forces from r²SCAN", "program": "The DFT code, phono3py 4.13 and FourPhonon 1.3, with our own scripts for the force constants", "known_error": "In our test of r²SCAN near 300 K on 44 crystals that are bonded in three dimensions, it lay typically 13% above single crystals' measured values and 50% above polycrystals', and one in ten was off by a factor of 2."}, "notes": ["The crystal is taken as perfectly ordered, and any mixing of its elements on one kind of site, as in a solid solution, would usually lower the conductivity, and greatly if their masses differ widely.", "The conductivity is a mean over directions, for the perfect lattice as it is at 0 K, whether or not that survives to this temperature.", "The force constants were fitted to the forces in 158 randomly displaced supercells, with Born charges found by perturbation theory with r²SCAN.", "The strongest bonds set the cubic forces' share, which says little of a loosely held atom.", "The carriers' medians are weighted by the heat that each mode carries, and that of the free path needn't be the product of the other two. These medians follow whichever modes still carry the heat, so more scattering can raise them.", "Branches are counted from the lowest at each wavevector.", "The phonons' mesh has 1,050 wavevectors, and a listed mode's share of the heat is that of all its equivalent wavevectors together. The modes nearest Γ also stand for the longer waves that the mesh misses, so their shares, and those of the lowest frequencies, depend on the mesh.", "Tunnelling between branches is in the conductivity, and is left out of the shares of the heat and of the medians.", "An element's sites are numbered in the order in which the structure lists them.", "Wavevectors q are in the reciprocal axes of the conventional cell.", "The remaining notes are on the crystal's structure and ground state.", "The gap in r²SCAN is typically 20 to 30% too narrow, by our tests."], "structure": {"cell": {"a": 11.835, "b": 3.412, "c": 8.397, "beta": 134.81}, "sites": [["Ba", "2a", 0, 0, 0], ["Mg", "2a", 0.1766, 0, 0.5504], ["Mg", "2a", 0.636, 0, 0.8142], ["Ga", "2a", 0.3692, 0, 0.1799], ["Ga", "2a", 0.813, 0, 0.4547], ["N", "2a", 0.2498, 0, 0.8574], ["N", "2a", 0.3962, 0, 0.6272], ["N", "2a", 0.5958, 0, 0.3595], ["N", "2a", 0.7859, 0, 0.1969]], "relaxed_in": "r²SCAN", "starting_structure": "a calculated one, made by putting other elements into a structure from the Materials Project or the Crystallography Open Database and relaxing it with the learned potential PET-OMat"}, "values": {"conductivity_W_per_m_K": 8.3, "conductivity_by_axis_W_per_m_K": {"a": 7.6, "b": 11, "c": 6.7}, "principal_conductivities_W_per_m_K": [6.0, 7.6, 11], "isotopically_pure_conductivity_W_per_m_K": 8.4, "conductivity_in_100_nm_grains_W_per_m_K": 4.6, "conductivity_by_axis_within_one_100_nm_grain_W_per_m_K": {"a": 3.4, "b": 7.2, "c": 3.2}, "frequency_below_which_heat_is_carried_in_100_nm_grains_cm-1": {"50%": 99, "90%": 298}, "percent_of_heat_by_the_lowest_three_branches_in_100_nm_grains": 54, "lattice_thermal_diffusivity_mm2_per_s": 3.4, "isochoric_heat_capacity_MJ_per_m3_K": 2.4, "heat_carriers": {"median_free_path_nm": 84, "median_speed_km_per_s": 3.4, "median_lifetime_ps": 22, "percent_of_heat_capacity_that_carries_half_the_heat": 0.44}, "frequency_below_which_heat_is_carried_cm-1": {"50%": 59, "90%": 228}, "percent_of_heat_by_frequency_cm-1": {"0 to 50": 41, "50 to 100": 31, "100 to 150": 10, "150 to 200": 7, "200 to 250": 2, "250 to 300": 4, "300 to 350": 3, "over 350": 2}, "percent_of_heat_by_branch": {"1": 27, "2": 24, "3": 23, "4": 3, "5": 4, "6": 4, "7 to 27": 15}, "modes_that_carry_the_most_heat": [{"branch": 1, "at": "q = (1/5, 0, −2/35)", "equivalent_wavevectors": 2, "frequency_cm-1": 22, "speed_km_per_s": 3.7, "lifetime_ps": 260, "percent_of_heat": 4.8}, {"branch": 3, "at": "q = (0, 1/15, 0)", "equivalent_wavevectors": 2, "frequency_cm-1": 44, "speed_km_per_s": 6.4, "lifetime_ps": 62, "percent_of_heat": 3.7}, {"branch": 3, "at": "q = (1/5, 1/15, −2/35)", "equivalent_wavevectors": 4, "frequency_cm-1": 59, "speed_km_per_s": 5.9, "lifetime_ps": 35, "percent_of_heat": 3.0}, {"branch": 3, "at": "q = (1/5, 0, −2/35)", "equivalent_wavevectors": 2, "frequency_cm-1": 40, "speed_km_per_s": 6.4, "lifetime_ps": 50, "percent_of_heat": 2.7}, {"branch": 2, "at": "q = (0, 1/15, 0)", "equivalent_wavevectors": 2, "frequency_cm-1": 26, "speed_km_per_s": 3.9, "lifetime_ps": 100, "percent_of_heat": 2.3}, {"branch": 2, "at": "q = (1/5, 0, −2/35)", "equivalent_wavevectors": 2, "frequency_cm-1": 24, "speed_km_per_s": 3.8, "lifetime_ps": 120, "percent_of_heat": 2.2}, {"branch": 1, "at": "q = (0, 1/15, 0)", "equivalent_wavevectors": 2, "frequency_cm-1": 25, "speed_km_per_s": 3.8, "lifetime_ps": 100, "percent_of_heat": 2.2}, {"branch": 2, "at": "q = (0, 0, 1/7)", "equivalent_wavevectors": 2, "frequency_cm-1": 33, "speed_km_per_s": 4.0, "lifetime_ps": 84, "percent_of_heat": 2.1}], "heat_capacity_weighted_anharmonic_linewidth_percent_of_frequency": 1.3, "cubic_forces_at_classical_thermal_displacements_percent_of_harmonic": 16, "four_phonon_percent_of_heat_carrying_phonons_scattering": 5, "tunnelling_percent_of_conductivity": 2}, "ground_state": {"method": "r²SCAN", "program": "dft", "energy_above_hull_meV_per_atom": 0, "magnetic_order": "none"}, "notes_on_the_results": {"notes": ["The direction of the lowest principal value lies 4° from the normal to a and b.", "The conductivity would be 5% higher without four-phonon scattering, and 1% lower in the relaxation-time approximation.", "Our own correction for the longest sound waves, which phono3py's mesh samples poorly, gives 17% of the conductivity.", "The grains' walls are taken to scatter every phonon. The conductivity in grains includes 0.17 W/(m K) of tunnelling, which was calculated again with the walls' scattering added to the modes' widths. The values by axis within one grain include tunnelling.", "By the fitted force constants, the lowest optical mode at Γ is 90 cm⁻¹, moving the atoms mostly along b, with 64% of its kinetic energy on Ba and 23% on Ga (12% on Ga2 and 11% on Ga1); and the lowest mode of the waves that double the cell, at q = (0, 0, 1/2), is 65 cm⁻¹, moving the atoms mostly along b, with 94% of its kinetic energy on Ba. A mode can be low because its atoms are heavy, so these shares needn't show which atom is held most loosely.", "A separate calculation of its harmonic spectrum, by frozen waves, found no imaginary mode at its own wavevectors."]}, "run_times": {"this_property": ["Drawing of randomly displaced supercells: 2 s on 4 vCPUs (AMD EPYC).", "r²SCAN single point, 160 runs: from 7 s (27 atoms, 2×2×2 k-mesh) to 23 s (45 atoms, 2×2×2 k-mesh) on 4 vCPUs (AMD EPYC), summing to 37 min.", "r²SCAN single point, 2 runs (45 atoms, 12 k-points): 8 to 11 s each on 16 vCPUs (AMD EPYC).", "r²SCAN DFPT permittivity and Born charges with their ground state (9 atoms, 144 k-points, further k-points of its own for the field's response): 25 s on 16 vCPUs (AMD EPYC).", "phono3py and FourPhonon, phonon Boltzmann transport with three-phonon scattering and randomly sampled four-phonon processes, after a fit of force constants to given forces (9 atoms, 1,050 three-phonon q-points): 4.2 min on 16 vCPUs (AMD EPYC).", "Together these used 3.8 vCPU-hours."]}}